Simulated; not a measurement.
{"formula": "Tl2NpCl6", "space_group": "P2_1/c", "property": "effective masses", "method": {"name": "r²SCAN+rVV10 without spin–orbit coupling or phonons, as the bare bands' conductivity masses, averaged over each edge's carriers at 300 K", "program": "The DFT code and BoltzTraP2 26.3.1"}, "notes": ["A carrier's mass is the harmonic mean over directions.", "The distance to the next band is the least at one k-point, among the states within 0.1 eV of the edge.", "A density-of-states mass is that of one band with both spins which would hold as many carriers.", "Spin–orbit coupling splits a degenerate valence top, and can make the holes' density-of-states mass lighter.", "The moments are held in their order, which a real crystal may have lost at 300 K. Another order, even of nearly the same energy, can halve or double a heavy mass.", "In reality an actinide's 5f bands are much changed by spin–orbit coupling and by correlation, which are left out, so the figures for any edge that is made of them are only a rough guide.", "Coordinates of k are in the reciprocal axes of the conventional cell.", "The remaining notes are on the crystal's structure and ground state.", "A partly filled 5f shell has several states in r²SCAN, and a calculation can end in one that is up to 0.1 eV per atom above the lowest, with another gap and another ranking of the magnetic orders.", "The ground state's moments on neptunium are the spins alone, without the orbital moments that spin–orbit coupling brings. The real moments on neptunium, and their order, may be quite different, or they may vanish.", "r²SCAN puts the filled 5f levels of neptunium too high and the empty ones too low, so the real gap may be much wider than r²SCAN's, as it was by 1.5 to 2 eV in our tests of three dioxides.", "With spin–orbit coupling a gap in r²SCAN+rVV10 is usually too narrow, so it needn't be nearer the real one than the gap without.", "r²SCAN+rVV10 can choose the wrong magnetic order, or give one to a crystal that really has none."], "caution": "Some of these results are doubtful; see the notes after them.", "structure": {"cell": {"a": 7.159, "b": 7.287, "c": 12.376, "beta": 124.49}, "sites": [["Tl", "4e", 0.2675, 0.0542, 0.7537], ["Np", "2a", 0, 0, 0], ["Cl", "4e", 0.184, 0.0052, 0.2513], ["Cl", "4e", 0.2354, 0.7086, 0.0309], ["Cl", "4e", 0.3269, 0.2061, 0.0338]], "relaxed_in": "r²SCAN+rVV10", "starting_structure": "a calculated one from the Alexandria database"}, "values": {"electron_mass_mₑ": 13, "electron_masses_by_direction_mₑ": {"at 19° from [101]": 11, "along b": 13, "at 16° from [10−1]": 15}, "electron_density_of_states_mass_mₑ": 10, "effective_density_of_conduction_states_at_300_K_per_cm3": 7.9e+20, "conduction_bottom_at": "zone-boundary point k = (0.5, 0, 0)", "distance_to_the_next_conduction_band_of_its_spin_eV": 0.0, "distance_to_the_conduction_bottom_of_the_other_spin_eV": 0.46, "hole_mass_mₑ": 19, "hole_masses_by_direction_mₑ": {"at 2° from a": 12, "along b": 21, "at 2° from the normal to the ab plane": 43}, "hole_density_of_states_mass_mₑ": 13, "effective_density_of_valence_states_at_300_K_per_cm3": 1.2e+21, "valence_top_at": "zone-boundary point k = (0, 0.5, 0.5)", "distance_to_the_next_valence_band_of_its_spin_eV": 0.0, "distance_to_the_valence_top_of_the_other_spin_eV": 0.7}, "ground_state": {"method": "r²SCAN+rVV10", "program": "dft", "energy_above_hull_meV_per_atom": 0, "magnetic_order": "ferromagnetic", "kind_of_order_is_decided_in_this_method": false}, "notes_on_the_results": {"notes": ["The conduction band comes within 0.02 eV of its bottom at the zone-boundary point k = (0, 0.5, 0.5) too.", "Two bands of one spin meet at the valence top, to within 5 meV.", "HSE06 puts the conduction bottom at zone-boundary point k = (0, 0.5, 0.5), so the electrons' masses may differ from these.", "HSE06 puts the valence top at zone-boundary point k = (0, 0.5, 0), so the holes' masses may differ from these.", "The gap of these bands, 1.79 eV, is well under HSE06's, 3.34, so their edges may be other states than the real ones, or have other shapes.", "The remaining notes are on the crystal's structure and ground state.", "The crystal's relaxation moved far from the starting structure.", "The magnetic order is undecided, since the lowest states are too close to rank with confidence. The spins lie 7.2 Å or more apart and hardly couple, so they would be paramagnetic at all but the lowest temperatures.", "The gap depends on the order: in r²SCAN+rVV10 and on the same k-points, another state, with opposed spins and no net moment, has a gap that is 0.07 eV wider."], "on_the_method": {"known_error": "We have no test on magnets or on bands as narrow as its electrons' and holes', whose masses depend strongly on the functional, and whose real carriers often hop as small polarons."}}, "run_times": {"this_property": ["r²SCAN+rVV10 single point with band energies, 6 runs (18 atoms, 96 k-points, spin-polarised): from 1.9 min (bands at 1 k-point) to 6.0 min (bands at 320 k-points) on 16 vCPUs (Intel Xeon), summing to 21 min.", "BoltzTraP2, band interpolation and Boltzmann transport (18 atoms, 16 bands, 229 irreducible k-points): 5 s on 4 vCPUs (AMD EPYC).", "Together these used 5.6 vCPU-hours."]}}